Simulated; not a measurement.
{"formula": "Y3MgCu4", "space_group": "R-3m", "property": "relaxed structure and formation energy", "method": {"name": "r²SCAN", "program": "dft", "known_error": "On alloys and other crystals with few anions or none in our tests, it missed measured formation enthalpies by 0.05 eV per atom and volumes by 1.5% on average. Its competing phases and elements may have used any of our builds. Put on one zero, their energies agreed within 0.13 meV per atom in nine of ten, but about one magnetic run in fifty ended in another state."}, "notes": ["A learned potential took the relaxation's first steps, and DFT finished it. No distortion of lower symmetry was looked for, except any that an order of spins or orbitals brings, so the crystal may be unstable against one.", "The hull is built from a list of measured and predicted phases of these elements, in the same method. Most of those were relaxed by a learned potential and then loosely by DFT, which in a few left the potential's cell as it was.", "In our tests the cohesive energies of 22 transition metals missed by 0.4 eV per atom on average, and a compound carries its elements' errors in proportion.", "The states at the Fermi level are averaged over about 0.1 eV.", "A label such as Y1 counts that element's sites, in the structure's order.", "The formation energy is relative to hcp Y (ferromagnetic in r²SCAN, unlike the real metal; the moments lower that metal by about 40 meV per Y atom), hcp Mg and fcc Cu.", "Our list of phases has no other structure of this formula, so none was compared."], "structure": {"cell": {"a": 4.794, "c": 23.553}, "sites": [["Y", "3a", 0, 0, 0], ["Y", "6c", 0, 0, 0.2448], ["Mg", "3b", 0, 0, 0.5], ["Cu", "6c", 0, 0, 0.1236], ["Cu", "6c", 0, 0, 0.377]], "relaxed_in": "r²SCAN", "before_relaxation": {"source": "a calculated one from the Alexandria database", "space_group": "R-3m", "cell": {"a": 4.823, "c": 23.736}, "sites": [["Y", "3a", 0, 0, 0], ["Y", "6c", 0, 0, 0.2455], ["Mg", "3b", 0, 0, 0.5], ["Cu", "6c", 0, 0, 0.1241], ["Cu", "6c", 0, 0, 0.3752]]}}, "values": {"formation_energy_eV_per_atom": -0.184, "energy_above_hull_meV_per_atom": 52, "cohesive_energy_eV_per_atom": 3.89, "band_gap_eV": 0.0, "states_at_fermi_level_per_eV_per_atom": 0.61, "unenhanced_sommerfeld_coefficient_mJ_per_K2_per_mol_of_atoms": 1.44, "density_g_per_cm3": 5.79, "volume_Å3_per_atom": 19.53, "magnetic_order": "none", "dimensions_of_bonding": 3, "is_polar": false, "nearest_neighbours_Å": {"Y–Cu": 2.85, "Mg–Cu": 2.9}, "neighbours": {"Y1": "8 Cu (2 at 2.91 and 6 at 2.95 Å) and 6 Y at 3.46 Å", "Y2": "8 Cu at 2.85 to 3.11 Å, 3 Mg at 3.32 Å and 3 Y at 3.46 Å", "Mg": "8 Cu (2 at 2.90 and 6 at 2.95 Å) and 6 Y at 3.32 Å", "Cu1": "5 Y (1 at 2.85, 3 at 2.89 and 1 at 2.91 Å), 3 Mg at 2.95 Å and 6 Cu (3 at 3.35 and 3 at 3.43 Å)", "Cu2": "1 Mg at 2.90 Å, 7 Y (3 at 2.95, 3 at 2.96 and 1 at 3.11 Å) and 6 Cu (3 at 3.35 and 3 at 3.45 Å)"}, "lowest_mixture_of_other_formulas": [{"formula": "Y2MgCu2", "space_group": "P4/mbm", "share_of_atoms": 0.625, "formation_energy_eV_per_atom": -0.232, "structure_is_from": "the Materials Project"}, {"formula": "YCu2", "space_group": "Imma", "share_of_atoms": 0.375, "formation_energy_eV_per_atom": -0.244, "structure_is_from": "the Materials Project"}], "energy_above_that_mixture_meV_per_atom": 52}, "notes_on_the_results": {"notes": ["No lower state came from starting with parallel or opposed spins."]}, "run_times": {"relaxation_and_ground_state": ["The learned potential PET-MAD, first guess at the structure, which DFT may not use (8 atoms): 12 s on 4 vCPUs (AMD EPYC).", "r²SCAN single point, 10 runs: from 6 s (8 atoms, 256 k-points, light settings) to 24 s (16 atoms, 121 k-points, spin-polarised, light settings) on 4 vCPUs (AMD EPYC), summing to 2.0 min.", "r²SCAN single point, 2 runs (16 atoms, 128 k-points, spin-polarised, light settings): 17 to 20 s each on 16 vCPUs (AMD EPYC).", "r²SCAN relaxation (8 atoms, 256 k-points, 6 steps): 16 s on 4 vCPUs (AMD EPYC).", "r²SCAN single point with band energies (8 atoms, 256 k-points, bands at 154 k-points): 10 s on 16 vCPUs (AMD EPYC).", "Together these used 22 vCPU-minutes."]}}